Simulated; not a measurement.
{"formula": "LiSr2ReO6", "space_group": "I4/m", "property": "Seebeck coefficient against doping and temperature", "of": {"carriers": "electrons"}, "method": {"name": "Boltzmann equation at a constant relaxation time, on r²SCAN's bands with spin–orbit coupling", "program": "The DFT code and BoltzTraP2 26.3.1", "known_error": "In our only tests with gaps over 1 eV in r²SCAN, on three oxides and TiCoSb, whose gaps reach 2.2 eV, it fell short of all 14 measured coefficients, typically by a third."}, "notes": ["BoltzTraP2 interpolated the bands from 193 k-points that symmetry leaves distinct, and misses further points near the edges by about 1 meV.", "Each mass is that of one parabolic band with as many electrons and the same conductivity or Seebeck coefficient.", "The values without an axis are for grains of all orientations side by side.", "While one sign of carrier conducts, the coefficient depends on how the relaxation time changes with energy, and not on its length. The second set of values has scattering in proportion to the density of states, which in doped crystals missed measurements by more, nearly always falling short, and sometimes had the wrong sign.", "Doping only moves the Fermi level in the static crystal's bands, which is crude at 10²¹ per cm³. Phonon drag and polarons are left out, and whether the crystal can be so doped or so heated isn't calculated.", "The remaining notes are on the crystal's structure and ground state.", "The gap in r²SCAN is typically 20 to 30% too narrow, by our tests."], "caution": "Some of these results are doubtful; see the notes after them.", "structure": {"cell": {"a": 5.527, "c": 7.969}, "sites": [["Li", "2a", 0, 0, 0], ["Sr", "4d", 0, 0.5, 0.25], ["Re", "2b", 0, 0, 0.5], ["O", "4e", 0, 0, 0.2643], ["O", "8h", 0.2245, 0.3033, 0]], "relaxed_in": "r²SCAN", "starting_structure": "a calculated one from the Materials Project"}, "values": {"net_doping_per_cm3": [1e+18, 1e+19, 1e+20, 1e+21], "seebeck_coefficient_microvolt_per_K": {"300 K": [-604, -407, -218, -84], "600 K": [-711, -513, -318, -144], "900 K": [-766, -568, -370, -182]}, "seebeck_coefficient_with_scattering_by_density_of_states_microvolt_per_K": {"300 K": [-540, -343, -158, -28], "600 K": [-634, -436, -241, -70], "900 K": [-692, -494, -297, -111]}, "seebeck_coefficient_by_axis_microvolt_per_K": {"a": {"300 K": [-607, -410, -222, -89], "600 K": [-717, -519, -324, -150], "900 K": [-772, -574, -377, -188]}, "c": {"300 K": [-601, -404, -214, -78], "600 K": [-703, -505, -310, -137], "900 K": [-757, -559, -362, -174]}}, "conductivity_over_relaxation_time_1e18_per_ohm_m_s": {"300 K": [0.022, 0.22, 2.2, 19], "600 K": [0.018, 0.18, 1.8, 16], "900 K": [0.014, 0.14, 1.4, 12]}, "conductivity_over_relaxation_time_by_axis_1e18_per_ohm_m_s": {"a": {"300 K": [0.018, 0.18, 1.7, 16], "600 K": [0.015, 0.15, 1.5, 13], "900 K": [0.012, 0.12, 1.2, 11]}, "c": {"300 K": [0.031, 0.31, 3.0, 24], "600 K": [0.025, 0.25, 2.4, 20], "900 K": [0.018, 0.18, 1.8, 15]}}, "fermi_level_above_the_conduction_band_bottom_eV": {"300 K": [-0.12, -0.06, 0.01, 0.13], "600 K": [-0.3, -0.18, -0.05, 0.1], "900 K": [-0.51, -0.33, -0.15, 0.05]}, "conductivity_mass_in_electron_masses": {"300 K": [1.3, 1.3, 1.3, 1.5], "600 K": [1.5, 1.5, 1.6, 1.8], "900 K": [2.0, 2.0, 2.0, 2.3]}, "seebeck_mass_in_electron_masses": {"300 K": [2.4, 2.4, 2.4, 2.9], "600 K": [2.7, 2.7, 2.7, 2.9], "900 K": [2.7, 2.7, 2.8, 2.7]}, "highest_power_factor_over_relaxation_time_1e10_W_per_m_K2_s": {"300 K": 13, "600 K": 33, "900 K": 41}, "doping_at_that_power_factor_per_cm3": {"300 K": 7e+20, "600 K": 9e+20, "900 K": 1e+21}, "seebeck_coefficient_at_that_power_factor_microvolt_per_K": {"300 K": -100, "600 K": -155, "900 K": -182}, "gap_of_these_bands_eV": 2.31}, "ground_state": {"method": "r²SCAN", "program": "dft", "energy_above_hull_meV_per_atom": 0, "magnetic_order": "none"}, "notes_on_the_results": {"notes": ["The bands have a gap of 2.31 eV, against a gap of 2.34 eV without spin–orbit coupling.", "Within 0.3 eV of their bottom, the conduction bands have minima at the zone-boundary point k = (0.5, 0.5, 0) (2 valleys), at the zone-boundary point k = (0, 0, 1) (one valley, 0.09 eV higher) and at Γ (one valley, 0.28 eV higher). Here k is in the reciprocal axes of the conventional cell. Valleys with a barrier of under 15 meV between them count as one.", "The highest power factor is sought among the dopings of 10¹⁷ to 10²¹ per cm³ that give the coefficient the carriers' own sign, and leave the Fermi level within 0.5 eV of the gap. At 900 K it is still rising at one of those limits."]}, "run_times": {"this_property": ["r²SCAN+SOC single point with band energies, 2 runs (10 atoms, 4×4×4 k-mesh): 9 s (bands at 48 k-points) and 19 s (bands at 177 k-points) on 16 vCPUs (AMD EPYC).", "BoltzTraP2, band interpolation and Boltzmann transport (10 atoms, 12 bands, 193 irreducible k-points): 8 s on 4 vCPUs (AMD EPYC).", "BoltzTraP2, band interpolation and search for valleys (10 atoms, 12 bands, 193 irreducible k-points): 3 s on 4 vCPUs (AMD EPYC).", "Together these used 8.2 vCPU-minutes."]}}